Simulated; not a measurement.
{"formula": "Sc3Zr3NiTe2", "space_group": "P-62m", "property": "relaxed structure and formation energy", "method": {"name": "r²SCAN", "program": "dft", "known_error": "On compounds other than oxides and halides in our tests, it missed measured formation enthalpies by 0.06 eV per atom and volumes by 1.6% on average. Its competing phases and elements may have used any of our builds. Put on one zero, their energies agreed within 0.13 meV per atom in nine of ten, but about one magnetic run in fifty ended in another state."}, "notes": ["A learned potential took the relaxation's first steps, and DFT finished it. No distortion of lower symmetry was looked for, except any that an order of spins or orbitals brings, so the crystal may be unstable against one.", "The values with spin–orbit coupling rest on a further run, with no atom moved. All the others leave it out.", "The hull is built from a list of measured and predicted phases of these elements, in the same method. Most of those were relaxed by a learned potential and then loosely by DFT, which in a few left the potential's cell as it was.", "In our tests the cohesive energies of 22 transition metals missed by 0.4 eV per atom on average, and a compound carries its elements' errors in proportion.", "The states at the Fermi level are averaged over about 0.1 eV.", "Our list of phases has no other structure of this formula, so none was compared."], "structure": {"cell": {"a": 7.761, "c": 3.732}, "sites": [["Sc", "3f", 0.398, 0, 0], ["Zr", "3g", 0.7644, 0, 0.5], ["Ni", "1a", 0, 0, 0], ["Te", "2d", "1/3", "2/3", 0.5]], "relaxed_in": "r²SCAN", "before_relaxation": {"source": "a calculated one from the Open Quantum Materials Database", "space_group": "P-62m", "cell": {"a": 7.798, "c": 3.699}, "sites": [["Sc", "3f", 0.397, 0, 0], ["Zr", "3g", 0.7605, 0, 0.5], ["Ni", "1a", 0, 0, 0], ["Te", "2d", "1/3", "2/3", 0.5]]}}, "values": {"formation_energy_eV_per_atom": -0.706, "energy_above_hull_meV_per_atom": 10, "cohesive_energy_eV_per_atom": 4.97, "band_gap_eV": 0.0, "states_at_fermi_level_per_eV_per_atom": 0.8, "unenhanced_sommerfeld_coefficient_mJ_per_K2_per_mol_of_atoms": 1.9, "density_g_per_cm3": 6.16, "volume_Å3_per_atom": 21.63, "magnetic_order": "none", "formation_energy_with_spin_orbit_eV_per_atom": -0.702, "band_gap_with_spin_orbit_eV": 0.0, "states_at_fermi_level_with_spin_orbit_per_eV_per_atom": 0.81, "dimensions_of_bonding": 3, "is_polar": false, "nearest_neighbours_Å": {"Zr–Ni": 2.61, "Sc–Te": 3.02}, "neighbours": {"Sc": "4 Te at 3.02 Å, 1 Ni at 3.09 Å and 6 Zr (4 at 3.27 and 2 at 3.40 Å)", "Zr": "2 Ni at 2.61 Å (91° apart), 2 Te at 3.04 Å, 4 Zr (2 at 3.17 and 2 at 3.73 Å) and 6 Sc (4 at 3.27 and 2 at 3.40 Å)", "Ni": "6 Zr at 2.61 Å and 3 Sc at 3.09 Å", "Te": "6 Sc at 3.02 Å and 3 Zr at 3.04 Å"}, "shortest_distances_of_other_pairs_Å": {"Sc–Sc": 3.73, "Ni–Ni": 3.73}, "lowest_mixture_of_other_formulas": [{"formula": "ScTe", "space_group": "P6_3/mmc", "share_of_atoms": 0.444, "formation_energy_eV_per_atom": -1.342, "structure_is_from": "the Materials Project"}, {"formula": "ScZr8", "space_group": "P6/mmm", "share_of_atoms": 0.25, "formation_energy_eV_per_atom": -0.02, "structure_is_by_analogy": true}, {"formula": "ScZrNi", "space_group": "Pnma", "share_of_atoms": 0.25, "formation_energy_eV_per_atom": -0.357, "structure_is_by_analogy": true}, {"formula": "ZrNi", "space_group": "Cmcm", "share_of_atoms": 0.056, "formation_energy_eV_per_atom": -0.456, "structure_is_from": "the Materials Project"}], "energy_above_that_mixture_meV_per_atom": 10}, "notes_on_the_results": {"notes": ["Through its 4 Te, Sc shares edges with 6 Sc, and corners with 8 Sc (Sc–Te–Sc 134°). That count leaves out Zr and Ni.", "The formation energy is relative to hcp Sc (ferromagnetic in r²SCAN, unlike the real metal; the moments lower that metal by about 40 meV per Sc atom), ω-Zr (lower in r²SCAN than its usual form), ferromagnetic fcc Ni and trigonal Te.", "The relaxed crystal is itself among the listed phases, one from OQMD.", "No lower state came from starting with parallel or opposed spins."]}, "run_times": {"relaxation_and_ground_state": ["The learned potential PET-OMat, first guess at the structure, which DFT may not use (9 atoms): 8 s on 4 vCPUs (Intel Xeon).", "r²SCAN single point, 8 runs (9 atoms): from 16 s (250 k-points, light settings) to 45 s (250 k-points, spin-polarised, light settings) on 4 vCPUs (AMD EPYC), summing to 3.6 min.", "r²SCAN single point, 4 runs (18 atoms, spin-polarised, light settings): from 14 s (5×5×5 k-mesh) to 40 s (180 k-points) on 16 vCPUs (AMD EPYC), summing to 2.0 min.", "r²SCAN relaxation (9 atoms, 250 k-points, 5 steps): 35 s on 4 vCPUs (AMD EPYC).", "r²SCAN single point with band energies (9 atoms, 275 k-points, bands at 132 k-points): 12 s on 16 vCPUs (AMD EPYC).", "r²SCAN single point with density of states (9 atoms, 128 k-points, 1,024-point k-mesh for the density of states): 27 s on 4 vCPUs (AMD EPYC).", "r²SCAN+SOC single point with density of states (9 atoms, 128 k-points, 1,024-point k-mesh for the density of states): 26 s on 16 vCPUs (AMD EPYC).", "Together these used 62 vCPU-minutes."]}}